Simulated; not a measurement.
{"formula": "Cd4TeSeS2", "space_group": "I-42m", "property": "Pockels effect", "method": {"name": "r²SCAN perturbation theory for χ⁽²⁾, the Raman tensors and the Born charges, and r²SCAN+rVV10 finite displacements for the vibrations at Γ, in a clamped cell at 0 K and at low optical frequency", "program": "The DFT code, with our own scripts for combining those by Veithen, Gonze and Ghosez's formula", "known_error": "In our tests on three crystals whose gaps in r²SCAN are under 1.5 eV, CdSe's r was 0.9 times the measured one, GaAs's 1.4 times, and CuCl's had the wrong sign."}, "notes": ["r is in Voigt's notation, with x, y and z along a, b and c. Symmetry gives the entries that aren't listed, and all change sign in the inverted crystal.", "Each largest value is over all polarisations of the light and directions of the field. The field's sense, which isn't given, is the one that makes r positive, and its parts' signs follow that.", "A field E changes the refractive index n by −n³rE/2.", "The values leave out spin–orbit coupling.", "The remaining notes are on the crystal's structure and ground state.", "Without spin–orbit coupling, a narrow gap in r²SCAN+rVV10 of a compound of Sb, Te, Hg or Tl can be too wide as well as too narrow.", "With spin–orbit coupling a gap in r²SCAN+rVV10 is usually too narrow, so it needn't be nearer the real one than the gap without."], "values": {"largest_r_pm_per_V": 4.0, "largest_n3r_pm_per_V": 63.9, "largest_n3r_over_the_permittivity_along_the_field_pm_per_V": 6.51, "of_the_largest_r": {"light_polarised": "at θ = 54° from z and φ = 45° from x", "field": "at θ = 56° from z and φ = 45° from x", "electrons_part_pm_per_V": 3.0, "ions_part_pm_per_V": 1.0, "clamped_permittivity_along_the_field": 9.81, "vibrations_that_give_most": [{"frequency_cm-1": 246, "part_pm_per_V": 0.35, "kinetic_energy": "83% on S and 15% on Cd"}, {"frequency_cm-1": 243, "part_pm_per_V": 0.2, "kinetic_energy": "91% on S"}, {"frequency_cm-1": 178, "part_pm_per_V": 0.2, "kinetic_energy": "72% on Se and 23% on Cd"}]}, "r_pm_per_V": {"r41": -3.49, "r63": -3.42}, "electrons_parts_pm_per_V": {"r41": -2.6, "r63": -2.59}, "ions_parts_pm_per_V": {"r41": -0.88, "r63": -0.83}, "refractive_indices_for_light_polarised": {"across c": 2.521, "along c": 2.515}}, "structure": {"cell": {"a": 6.09, "c": 12.104}, "sites": [["Cd", "8i", 0.2392, 0.2392, 0.3644], ["Te", "2a", 0, 0, 0], ["Se", "2b", 0, 0, 0.5], ["S", "4d", 0, 0.5, 0.25]], "relaxed_in": "r²SCAN+rVV10", "starting_structure": "a calculated one from the Alexandria database"}, "ground_state": {"method": "r²SCAN+rVV10", "program": "dft", "energy_above_hull_meV_per_atom": 24, "magnetic_order": "none"}, "notes_on_the_results": {"notes": ["The electrons' response keeps r²SCAN's own gap, which is about 1.1 eV on its k-mesh, though a mesh can miss the band edges. The cell is clamped, as above its acoustic resonances, so the part that a piezoelectric strain adds is left out.", "The product n³r is largest for about the same light and field as r.", "The ratio of n³r to the clamped permittivity along the field is largest for about the same light and field as r."]}, "run_times": {"this_property": ["r²SCAN DFPT Raman tensors and χ⁽²⁾ with their ground state (8 atoms, 4×4×4 k-mesh, 9×9×9 k-mesh for the density and further k-points of its own for the field's response): 7.7 min on 16 vCPUs (AMD EPYC).", "r²SCAN+rVV10 finite-difference Γ-point phonons with their ground state (8 atoms, 5×5×5 k-mesh): 68 s on 16 vCPUs (AMD EPYC).", "r²SCAN DFPT permittivity and Born charges with their ground state (8 atoms, 5×5×5 k-mesh, 8×8×8 k-mesh for the density and further k-points of its own for the field's response): 65 s on 16 vCPUs (AMD EPYC).", "Together these used 2.6 vCPU-hours."]}}